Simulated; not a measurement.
{"formula": "RbBi(SCN)4", "space_group": "P2_12_12", "property": "electric field gradients and quadrupole couplings", "method": {"name": "r²SCAN", "program": "dft", "known_error": "In our tests on 74 crystals, 83 quadrupole couplings of various elements lay typically 10% from the measured ones, and within 25% four times in five, though small ones can be far off."}, "notes": ["The gradients are for atoms at rest. Vzz is the tensor's principal value of largest size. A coupling is the size of eQVzz/h, for the isotope's tabulated quadrupole moment Q (Stone, IAEA, INDC(NDS)-0833, 2021, and for Bi arXiv:2503.19488). A site's number counts its element's sites in the structure's order. The gradients are calculated with harder PAW data than usual, which can change the gradients at elements other than Bi by about a tenth.", "Spin–orbit coupling is left out, which can move the gradients at and beside Bi. In our tests it moved some heavy elements' by next to nothing, and Bi's in Bi₂Se₃ by over half.", "The remaining notes are on the crystal's structure and ground state.", "Without spin–orbit coupling, the gap in r²SCAN of a compound of Pb, Bi or Po can be far wider than the real one, as it is in PbTe and Bi₂Te₃.", "With spin–orbit coupling a gap in r²SCAN is usually too narrow, so it needn't be nearer the real one than the gap without."], "caution": "The crystal's structure or ground state is in some doubt; see the notes after the results.", "structure": {"cell": {"a": 7.886, "b": 11.153, "c": 6.583}, "sites": [["Rb", "2a", 0, 0, 0.1547], ["Bi", "2b", 0, 0.5, 0.5347], ["C", "4c", 0.0427, 0.3657, 0.9444], ["C", "4c", 0.196, 0.7562, 0.614], ["N", "4c", 0.1263, 0.4001, 0.8056], ["N", "4c", 0.2161, 0.6516, 0.598], ["S", "4c", 0.0744, 0.6796, 0.1275], ["S", "4c", 0.1645, 0.8987, 0.6387]], "relaxed_in": "r²SCAN", "starting_structure": "a measured one from the Crystallography Open Database"}, "values": {"sites": {"Rb": {"Vzz_1e21_V_per_m2": -2.38, "asymmetry": 0.28, "isotope": "87Rb", "quadrupole_coupling_size_MHz": 7.68, "highest_NQR_line_MHz": 3.89}, "Bi": {"Vzz_1e21_V_per_m2": -25.6, "asymmetry": 0.45, "Vzz_axis": "along c", "isotope": "209Bi", "quadrupole_coupling_size_MHz": 261, "highest_NQR_line_MHz": 42.7}, "C1": {"Vzz_1e21_V_per_m2": -5.34, "asymmetry": 0.14}, "C2": {"Vzz_1e21_V_per_m2": -5.11, "asymmetry": 0.12}, "N1": {"Vzz_1e21_V_per_m2": -3.17, "asymmetry": 0.55, "isotope": "14N", "quadrupole_coupling_size_MHz": 1.57, "highest_NQR_line_MHz": 1.39}, "N2": {"Vzz_1e21_V_per_m2": -3.53, "asymmetry": 0.44, "isotope": "14N", "quadrupole_coupling_size_MHz": 1.75, "highest_NQR_line_MHz": 1.5}, "S1": {"Vzz_1e21_V_per_m2": 18.2, "asymmetry": 0.08, "isotope": "33S", "quadrupole_coupling_size_MHz": 30.6, "highest_NQR_line_MHz": 15.3}, "S2": {"Vzz_1e21_V_per_m2": 19.6, "asymmetry": 0.34, "isotope": "33S", "quadrupole_coupling_size_MHz": 32.9, "highest_NQR_line_MHz": 16.8}}}, "ground_state": {"method": "r²SCAN", "program": "dft", "energy_above_hull_meV_per_atom": 250, "magnetic_order": "none"}, "notes_on_the_results": {"notes": ["By Löwdin's projections, Bi's p orbital along the axis of Vzz holds 0.62 electrons, and the two across it 0.54 each on average. These counts move charge from anions to cations, so they compare only between sites with like neighbours, and to about 0.03 electron. In our tests an imbalance of under 0.2 electron followed the gradient poorly.", "The remaining notes are on the crystal's structure and ground state.", "The crystal's relaxation moved far from the starting structure."]}, "run_times": {"this_property": ["r²SCAN single point with electric field gradients (28 atoms, 72 k-points, 800 eV cutoff): 34 s on 16 vCPUs (AMD EPYC).", "r²SCAN single point (28 atoms, 72 k-points): 22 s on 16 vCPUs (AMD EPYC).", "Together these used 15 vCPU-minutes."]}}